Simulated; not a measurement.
{"formula": "YAuGe", "space_group": "P6_3mc", "property": "sound speeds, the Debye temperature, and rough estimates of the thermal conductivity", "method": {"name": "Christoffel's equation for sound, starting from the crystal as relaxed in BLYP", "program": "dft", "run_in": "BLYP", "by_quantity": ["Debye temperature, longitudinal speed of sound, transverse speed of sound: BLYP, from the elastic constants"], "in_general": "The elastic constants, from strained cells in the ground state's own method, give the speeds and the Debye temperature. Cahill's model gives the conductivity of a glass, and Slack's formula a rough one for the crystal, with no scattering calculated and the anharmonicity guessed from Poisson's ratio. In our test on 51 measured crystals, with r²SCAN's elastic constants, Slack's was typically off by a factor of 2.6, either way. The ground state's own program gives the stresses. Our own scripts fit the elastic constants to them, and apply the published formulas."}, "structure": {"cell": {"a": 4.536, "c": 7.592}, "sites": [["Y", "2a", 0, 0, 0], ["Au", "2b", "1/3", "2/3", 0.2082], ["Ge", "2b", "1/3", "2/3", 0.7959]], "relaxed_in": "BLYP", "starting_structure": "a measured one from the Crystallography Open Database"}, "values": {"longitudinal_sound_speed_of_a_polycrystal_in_km/s": 3.73, "shear_sound_speed_of_a_polycrystal_in_km/s": 1.96, "Debye_mean_of_the_sound_speeds_in_km/s": 2.19, "highest_sound_speed_in_any_direction_in_km/s": 3.87, "lowest_sound_speed_in_any_direction_in_km/s": 1.81, "acoustic_impedance_of_a_polycrystal_in_MRayl": 32.8, "Debye_temperature_from_the_elastic_constants_in_K": 231, "least_lattice_thermal_conductivity_at_300_K_by_Cahill's_model_in_W/(m_K)": 0.51, "lattice_thermal_conductivity_at_300_K_by_Slack's_formula_in_W/(m_K)": null}, "notes_on_the_results": {"notes": ["Sound, from the elastic constants by the DFT code's BLYP: in a polycrystal 3.73 km/s lengthwise and 1.96 in shear, from a bulk modulus of 77.1 GPa, a shear modulus of 33.9 GPa and a density of 8.80 g/cm³. Its acoustic impedance is 32.8 MRayl.", "The three waves' speeds in km/s are 3.87, 2.14 and 1.81 along a; 3.35, 2.14 and 2.14 along c. Over all directions they range from 1.81 to 3.87.", "Debye temperature: 231 K, from a mean speed of 2.19 km/s, which is over the single crystal's directions and weights the slowest waves most.", "Cahill's model gives 0.51 W/(m K) at 300 K for the conductivity that its lattice would have as a glass, which is roughly the least that it could have.", "In BLYP it is a metal, whose electrons carry and scatter heat, so Slack's estimate is left out."]}, "run_times": {"this_calculation": ["BLYP relaxation in a fixed cell for the elastic constants, 4 runs (6 atoms, 2,025 k-points): from 9 s (3 steps) to 7.6 min (6 steps) on 16 vCPUs, summing to 10 min."]}}